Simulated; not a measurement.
{"material": "amorphous Ta₀.₈Sn₀.₂O₂.₄ on monolayer WSe₂", "family": "amorphous insulators on monolayer channels", "design": {"channel": "WSe2", "host": "Ta", "guest": "Sn", "share": 0.2, "nitrogen": 0}, "what": "one periodic stack of amorphous Ta₀.₈Sn₀.₂O₂.₄ and monolayer WSe₂, with two interfaces", "formula": "Sn7Ta28W12H8O88Se24", "method": "A stack is periodic, with one perfect trigonal prismatic sheet of 12 formula units between the two faces of a film of the insulator. The film was melted and quenched alone by the learned potential PET-MAD, with every mass set to 25 u, and four hydrogens on each face, which extra anions balance (two H₂O in an oxide). Restraints kept it within 21 Å, the anions apart, and each hydrogen on an anion near its face. That potential, with D3's dispersion, laid the sheet on the film and set the stack's height. Then r²SCAN+rVV10 relaxed its atoms for up to about eight steps at Γ, and r²SCAN at one other k-point lined up the sheet and the film's middle by the potentials at their atoms. The insulator's edges are medians over 6 cells of the glass alone, which PET-MAD quenched and r²SCAN relaxed. They are from PBE0 with 1/ε∞ of exact exchange, in one snapshot of PET-MAD's zero-point and 300 K vibrations. The sheet is cut from the 2H crystal, as r²SCAN+rVV10 relaxes that. Its edges are the free sheet's in HSE06, each moved as spin–orbit coupling moves r²SCAN's. The code is our DFT code, but for the crystal, the spin–orbit shifts and the glass's ε∞, which are VASP's.", "check_against_measurements": {"summary": "This method failed its check, against 20 barriers for holes by photoemission on MoS₂ and WS₂ of one or more layers. A change of insulator was 1.31 eV off (root mean square), where 0.5 was allowed and predicting no change gives 1.28. The values were 1.0 eV off, and the worst, one each of TiO₂ and ZnO, 2.5 eV. Three changes of channel on silica were 0.95 eV off, against 0.57. Six conduction edges by internal photoemission were from 0.4 eV too low to 1.4 eV too high. These figures are from before hydrogen was tethered to the anions in the melt. The channel's gap, which the barrier for electrons subtracts, is unchecked, as are the density, the permittivity and the bonds.", "properties": {}}, "caveats": ["The barriers rest on the dipoles of the film's faces, which the potential and the assumed amount of hydrogen set, and the standard errors leave that out. The potential feels no long-range field, and nothing keeps a film unpolarised. So a stack's barriers are for the film's middle, between faces whose own can differ by 2 eV. An insulator that is grown on a sheet may meet it quite differently, and its screening of the sheet's gap isn't included.", "A stack has a gap if r²SCAN gives it over 0.3 eV at its one k-point. The others are averaged in, and the mean is unsound if they are the majority.", "By our own rule, a cell is partly crystallised if its cations' strongest Bragg peak is over half a perfect crystal's. Glassy ones have 0.15 to 0.4 of it, and some lie between.", "The hybrid's gaps of these glasses can miss those of real films by about 2 eV either way. Silica's is 9.9 eV against a measured 8.9 (Afanas'ev and Stesmans, 2000).", "The quick quench leaves defects in some films, such as molecules of water, or silicon with under four anions."], "this_stack": {"electron_barrier_ev": -0.134, "hole_barrier_ev": 3.895, "r2scan_gap_at_one_k_point_ev": 1.458}, "mean_of_all_stacks": {"electron_barrier_ev": 0.454, "hole_barrier_ev": 3.307, "percent_with_a_gap": 93.75}, "partly_crystallised": false, "strongest_bragg_peak_of_the_cations": 0.312, "closest_pair_across_without_hydrogen": {"atoms": "Se–O", "angstrom": 2.86}, "hydrogens_on_no_anion": 0, "oxygens_with_two_or_more_hydrogens": 0, "quench_ps": 14.7, "structure_from_learned_potential": {"lattice_angstrom": [[11.424, 0.0, 0.0], [-5.712, 9.894, 0.0], [0.0, 0.0, 25.916]], "sites_fractional": [["W", 0.1614, 0.6818, 0.0561], ["Se", 0.8283, 0.3485, 0.9917], ["Se", 0.8297, 0.3495, 0.1194], ["W", 0.3289, 0.0151, 0.0558], ["Se", 0.9936, 0.6812, 0.9931], ["Se", 0.995, 0.6833, 0.1201], ["W", 0.1621, 0.1829, 0.0553], ["Se", 0.829, 0.849, 0.9915], ["Se", 0.829, 0.8499, 0.1198], ["W", 0.3281, 0.5159, 0.0562], ["Se", 0.9953, 0.1821, 0.9912], ["Se", 0.9956, 0.183, 0.1193], ["W", 0.4945, 0.8483, 0.0561], ["Se", 0.1624, 0.5164, 0.9916], ["Se", 0.1612, 0.5153, 0.1203], ["W", 0.4954, 0.3496, 0.0558], ["Se", 0.1628, 0.0157, 0.9914], ["Se", 0.1627, 0.0169, 0.1194], ["W", 0.6621, 0.6824, 0.0559], ["Se", 0.3288, 0.3505, 0.9921], ["Se", 0.3284, 0.3486, 0.1197], ["W", 0.8288, 0.016, 0.0556], ["Se", 0.495, 0.6821, 0.9919], ["Se", 0.4955, 0.6819, 0.1202], ["W", 0.6618, 0.1817, 0.0559], ["Se", 0.3282, 0.848, 0.9918], ["Se", 0.3279, 0.8484, 0.12], ["W", 0.8283, 0.5157, 0.0561], ["Se", 0.4957, 0.182, 0.992], ["Se", 0.4955, 0.1831, 0.1198], ["W", 0.9956, 0.8496, 0.0559], ["Se", 0.6619, 0.5155, 0.9915], ["Se", 0.6626, 0.5159, 0.1195], ["W", 0.996, 0.3491, 0.0554], ["Se", 0.6614, 0.015, 0.9917], ["Se", 0.6615, 0.0151, 0.1202], ["Ta", 0.3271, 0.9185, 0.7454], ["O", 0.5162, 0.815, 0.3798], ["O", 0.3679, 0.2434, 0.894], ["Ta", 0.8671, 0.3276, 0.6292], ["Ta", 0.6688, 0.0763, 0.7865], ["O", 0.4598, 0.0125, 0.234], ["Ta", 0.7104, 0.4184, 0.7872], ["Ta", 0.889, 0.6175, 0.5577], ["O", 0.0111, 0.0419, 0.3299], ["O", 0.5019, 0.5916, 0.4675], ["Ta", 0.0467, 0.1587, 0.6101], ["O", 0.4808, 0.9833, 0.7935], ["Ta", 0.0608, 0.8514, 0.6525], ["O", 0.8646, 0.7777, 0.4167], ["O", 0.3001, 0.7547, 0.5292], ["O", 0.9031, 0.7405, 0.6068], ["Ta", 0.3508, 0.4716, 0.5017], ["O", 0.1112, 0.7583, 0.8957], ["O", 0.8616, 0.2391, 0.4877], ["O", 0.6601, 0.2164, 0.41], ["O", 0.155, 0.0056, 0.4221], ["O", 0.0912, 0.7857, 0.3418], ["O", 0.646, 0.3318, 0.7151], ["O", 0.0695, 0.7248, 0.5393], ["O", 0.2412, 0.902, 0.6205], ["O", 0.7429, 0.2613, 0.7923], ["O", 0.4367, 0.0713, 0.7012], ["O", 0.9456, 0.4019, 0.692], ["O", 0.5553, 0.347, 0.8224], ["O", 0.9905, 0.3018, 0.5946], ["O", 0.0626, 0.1011, 0.2275], ["O", 0.9577, 0.7889, 0.8211], ["O", 0.1953, 0.5048, 0.7514], ["O", 0.5417, 0.8331, 0.2695], ["O", 0.1971, 0.8508, 0.7997], ["Sn", 0.8904, 0.9512, 0.3889], ["O", 0.3929, 0.9604, 0.4147], ["O", 0.9361, 0.0043, 0.7748], ["O", 0.7071, 0.8286, 0.6533], ["O", 0.1252, 0.5605, 0.8476], ["O", 0.4434, 0.5625, 0.3061], ["O", 0.406, 0.6918, 0.8381], ["O", 0.7277, 0.8383, 0.4833], ["O", 0.8313, 0.0352, 0.5622], ["O", 0.6511, 0.7652, 0.7593], ["O", 0.1808, 0.0831, 0.8164], ["O", 0.0567, 0.6791, 0.66], ["O", 0.7868, 0.0165, 0.2417], ["Sn", 0.7687, 0.3411, 0.4638], ["O", 0.425, 0.4954, 0.7877], ["O", 0.2896, 0.7621, 0.7141], ["O", 0.7286, 0.4795, 0.4226], ["O", 0.5246, 0.487, 0.2163], ["O", 0.1789, 0.9481, 0.7168], ["O", 0.7072, 0.0272, 0.7249], ["O", 0.4633, 0.0541, 0.5482], ["O", 0.9059, 0.0875, 0.6612], ["Ta", 0.3383, 0.49, 0.6419], ["Ta", 0.9163, 0.9749, 0.2664], ["O", 0.2046, 0.5129, 0.4875], ["Ta", 0.3197, 0.0351, 0.2604], ["O", 0.0294, 0.6133, 0.7601], ["Ta", 0.6816, 0.5092, 0.3571], ["Ta", 0.2198, 0.9019, 0.3909], ["Ta", 0.2532, 0.5228, 0.8189], ["O", 0.6946, 0.5554, 0.7512], ["O", 0.7776, 0.0322, 0.4081], ["O", 0.3765, 0.5398, 0.5725], ["Ta", 0.6303, 0.0351, 0.2599], ["O", 0.756, 0.616, 0.5149], ["Ta", 0.1126, 0.58, 0.7028], ["O", 0.2946, 0.1095, 0.5083], ["O", 0.6229, 0.0639, 0.327], ["O", 0.727, 0.2185, 0.2357], ["O", 0.5038, 0.881, 0.6141], ["Ta", 0.0599, 0.9368, 0.7785], ["O", 0.3493, 0.2078, 0.2471], ["Ta", 0.4719, 0.2546, 0.6919], ["Ta", 0.7997, 0.0541, 0.4897], ["O", 0.8501, 0.5225, 0.8366], ["Sn", 0.9994, 0.7237, 0.275], ["Ta", 0.4191, 0.4026, 0.2678], ["O", 0.1093, 0.1808, 0.5388], ["O", 0.6378, 0.3171, 0.5196], ["O", 0.9718, 0.0541, 0.4575], ["O", 0.9409, 0.8406, 0.7082], ["O", 0.2059, 0.2944, 0.6413], ["O", 0.1641, 0.8839, 0.2393], ["O", 0.2195, 0.3558, 0.8441], ["O", 0.1602, 0.7308, 0.4325], ["Ta", 0.5475, 0.5883, 0.7356], ["Ta", 0.4629, 0.226, 0.5455], ["O", 0.0767, 0.0105, 0.6198], ["Ta", 0.1649, 0.1399, 0.476], ["O", 0.6259, 0.6303, 0.3798], ["O", 0.4731, 0.437, 0.6767], ["O", 0.257, 0.3163, 0.4523], ["Sn", 0.7049, 0.9837, 0.6237], ["Sn", 0.5876, 0.0167, 0.4049], ["O", 0.5313, 0.3778, 0.3222], ["O", 0.8229, 0.586, 0.3123], ["O", 0.7507, 0.0228, 0.8366], ["Ta", 0.0347, 0.6669, 0.831], ["O", 0.7099, 0.1618, 0.6287], ["O", 0.2332, 0.3583, 0.2496], ["Ta", 0.5642, 0.7454, 0.326], ["O", 0.9003, 0.8121, 0.2458], ["O", 0.2004, 0.5323, 0.6474], ["O", 0.7605, 0.8552, 0.3242], ["O", 0.362, 0.2415, 0.7469], ["O", 0.6194, 0.9994, 0.4828], ["Sn", 0.8067, 0.9119, 0.7174], ["O", 0.4547, 0.2357, 0.6167], ["O", 0.4435, 0.6324, 0.6879], ["O", 0.8374, 0.4582, 0.5964], ["O", 0.3137, 0.0208, 0.3305], ["Ta", 0.3689, 0.8911, 0.5797], ["Ta", 0.7042, 0.684, 0.4574], ["O", 0.0071, 0.5788, 0.2374], ["Sn", 0.3376, 0.2781, 0.8216], ["Ta", 0.137, 0.6353, 0.4912], ["O", 0.9352, 0.5101, 0.494], ["O", 0.4216, 0.3655, 0.5305], ["H", 0.1262, 0.1991, 0.233], ["H", 0.7713, 0.2594, 0.2036], ["H", 0.9301, 0.4946, 0.2483], ["H", 0.2052, 0.4242, 0.2538], ["H", 0.1296, 0.8499, 0.8986], ["H", 0.8292, 0.0142, 0.8264], ["H", 0.498, 0.7219, 0.828], ["H", 0.4613, 0.2672, 0.8958]]}, "structure_after_r2scan": {"lattice_angstrom": [[11.424, 0.0, 0.0], [-5.712, 9.894, 0.0], [0.0, 0.0, 25.916]], "sites_fractional": [["W", 0.1531, 0.7081, 0.0597], ["Se", 0.8208, 0.3752, 0.9953], ["Se", 0.8222, 0.3762, 0.1237], ["W", 0.3214, 0.0422, 0.0595], ["Se", 0.9856, 0.7094, 0.9963], ["Se", 0.987, 0.7091, 0.1244], ["W", 0.1544, 0.2091, 0.0595], ["Se", 0.8216, 0.8765, 0.9955], ["Se", 0.8209, 0.876, 0.1245], ["W", 0.3207, 0.5424, 0.0597], ["Se", 0.9875, 0.2085, 0.995], ["Se", 0.9885, 0.21, 0.1242], ["W", 0.4871, 0.8745, 0.0598], ["Se", 0.1545, 0.5427, 0.9948], ["Se", 0.1544, 0.5422, 0.1242], ["W", 0.4879, 0.3764, 0.0595], ["Se", 0.1544, 0.042, 0.995], ["Se", 0.1562, 0.0433, 0.124], ["W", 0.6545, 0.709, 0.0597], ["Se", 0.3207, 0.3764, 0.9951], ["Se", 0.3209, 0.3754, 0.1238], ["W", 0.8212, 0.0428, 0.0601], ["Se", 0.4877, 0.7086, 0.9952], ["Se", 0.4877, 0.7081, 0.1244], ["W", 0.6541, 0.2083, 0.0601], ["Se", 0.3206, 0.8749, 0.9953], ["Se", 0.3198, 0.8742, 0.1238], ["W", 0.8205, 0.5425, 0.0597], ["Se", 0.4888, 0.2091, 0.9956], ["Se", 0.4877, 0.2098, 0.1242], ["W", 0.9879, 0.8765, 0.0603], ["Se", 0.6544, 0.5426, 0.9948], ["Se", 0.6555, 0.5427, 0.1236], ["W", 0.9887, 0.3757, 0.0594], ["Se", 0.6541, 0.042, 0.9956], ["Se", 0.653, 0.0406, 0.1245], ["Ta", 0.3343, 0.9041, 0.7471], ["O", 0.517, 0.8115, 0.3816], ["O", 0.381, 0.2782, 0.8915], ["Ta", 0.8709, 0.3201, 0.6271], ["Ta", 0.6762, 0.0626, 0.7815], ["O", 0.4589, 0.0139, 0.2345], ["Ta", 0.7124, 0.3999, 0.7824], ["Ta", 0.8971, 0.6131, 0.5558], ["O", 0.0089, 0.0384, 0.3294], ["O", 0.5056, 0.5804, 0.4668], ["Ta", 0.054, 0.1525, 0.6104], ["O", 0.4906, 0.9676, 0.7935], ["Ta", 0.0709, 0.8437, 0.651], ["O", 0.8698, 0.7779, 0.4161], ["O", 0.3081, 0.7499, 0.5257], ["O", 0.915, 0.7392, 0.6045], ["Ta", 0.3531, 0.4646, 0.5007], ["O", 0.0999, 0.7309, 0.8944], ["O", 0.8564, 0.2325, 0.49], ["O", 0.6601, 0.2137, 0.4107], ["O", 0.1523, 1.0, 0.4204], ["O", 0.0917, 0.7805, 0.3402], ["O", 0.6471, 0.3226, 0.7088], ["O", 0.0784, 0.7192, 0.5375], ["O", 0.2497, 0.8941, 0.6182], ["O", 0.7516, 0.248, 0.7825], ["O", 0.4412, 0.0617, 0.7035], ["O", 0.9504, 0.3935, 0.6897], ["O", 0.5526, 0.3133, 0.8144], ["O", 0.9946, 0.292, 0.5939], ["O", 0.0597, 0.1043, 0.2296], ["O", 0.9597, 0.7717, 0.8162], ["O", 0.2008, 0.4946, 0.7473], ["O", 0.5369, 0.8322, 0.2711], ["O", 0.2025, 0.8302, 0.7998], ["Sn", 0.8889, 0.9485, 0.3879], ["O", 0.393, 0.9581, 0.4133], ["O", 0.9495, 0.9966, 0.7718], ["O", 0.7162, 0.8183, 0.6514], ["O", 0.1144, 0.5322, 0.8424], ["O", 0.4362, 0.5598, 0.3108], ["O", 0.3956, 0.6694, 0.8374], ["O", 0.7266, 0.8318, 0.4817], ["O", 0.8283, 0.0243, 0.5623], ["O", 0.6597, 0.7534, 0.7575], ["O", 0.1962, 0.0652, 0.8161], ["O", 0.0636, 0.6699, 0.6568], ["O", 0.7818, 0.0131, 0.2418], ["Sn", 0.7687, 0.3382, 0.4642], ["O", 0.4295, 0.4823, 0.7876], ["O", 0.2954, 0.7511, 0.7129], ["O", 0.7291, 0.4772, 0.4234], ["O", 0.5239, 0.4936, 0.2217], ["O", 0.1855, 0.9316, 0.7165], ["O", 0.7058, 0.0059, 0.7192], ["O", 0.4683, 0.0468, 0.546], ["O", 0.9129, 0.0787, 0.6611], ["Ta", 0.3447, 0.4857, 0.6404], ["Ta", 0.9126, 0.9724, 0.2655], ["O", 0.2074, 0.5053, 0.4862], ["Ta", 0.3174, 0.0362, 0.2589], ["O", 0.0304, 0.6016, 0.7574], ["Ta", 0.6813, 0.5035, 0.3567], ["Ta", 0.2202, 0.8993, 0.3884], ["Ta", 0.2475, 0.4996, 0.816], ["O", 0.6942, 0.5393, 0.7498], ["O", 0.7789, 0.0313, 0.4083], ["O", 0.3844, 0.5366, 0.5709], ["Ta", 0.6293, 0.0364, 0.2597], ["O", 0.7653, 0.616, 0.514], ["Ta", 0.117, 0.5709, 0.7011], ["O", 0.2935, 0.0975, 0.5065], ["O", 0.6234, 0.0631, 0.3274], ["O", 0.7285, 0.2223, 0.2395], ["O", 0.5113, 0.8731, 0.6123], ["Ta", 0.0686, 0.9234, 0.7773], ["O", 0.3454, 0.2092, 0.2487], ["Ta", 0.4695, 0.2411, 0.6899], ["Ta", 0.7989, 0.0473, 0.4903], ["O", 0.8458, 0.5023, 0.8341], ["Sn", 0.9974, 0.7214, 0.273], ["Ta", 0.4117, 0.4017, 0.2701], ["O", 0.109, 0.1689, 0.5386], ["O", 0.6363, 0.3117, 0.5196], ["O", 0.9705, 0.0497, 0.457], ["O", 0.9484, 0.828, 0.7065], ["O", 0.2121, 0.2896, 0.6408], ["O", 0.1604, 0.8854, 0.2391], ["O", 0.2031, 0.3249, 0.8325], ["O", 0.1651, 0.7258, 0.4298], ["Ta", 0.5501, 0.576, 0.7349], ["Ta", 0.4601, 0.2146, 0.5442], ["O", 0.0884, 0.0071, 0.6209], ["Ta", 0.1649, 0.132, 0.4748], ["O", 0.6312, 0.6285, 0.3794], ["O", 0.4787, 0.4305, 0.6755], ["O", 0.2579, 0.3078, 0.4512], ["Sn", 0.7102, 0.9764, 0.6265], ["Sn", 0.5878, 0.0132, 0.4042], ["O", 0.5252, 0.3756, 0.3244], ["O", 0.8215, 0.5828, 0.3113], ["O", 0.7655, 0.0173, 0.8304], ["Ta", 0.0306, 0.6459, 0.8302], ["O", 0.7138, 0.1546, 0.6289], ["O", 0.2266, 0.3591, 0.2515], ["Ta", 0.561, 0.7431, 0.3261], ["O", 0.8966, 0.8091, 0.2455], ["O", 0.206, 0.5273, 0.6439], ["O", 0.7585, 0.8534, 0.3243], ["O", 0.3522, 0.2298, 0.7418], ["O", 0.6189, 0.9916, 0.4818], ["Sn", 0.8153, 0.8973, 0.716], ["O", 0.4462, 0.2187, 0.6156], ["O", 0.4483, 0.6253, 0.6875], ["O", 0.844, 0.4524, 0.5938], ["O", 0.3122, 0.0191, 0.3293], ["Ta", 0.3769, 0.883, 0.5773], ["Ta", 0.7092, 0.6792, 0.456], ["O", 0.0141, 0.5779, 0.2392], ["Sn", 0.3405, 0.2658, 0.8177], ["Ta", 0.1428, 0.6307, 0.4884], ["O", 0.9395, 0.5063, 0.4917], ["O", 0.4155, 0.3521, 0.5303], ["H", 0.1231, 0.2033, 0.2345], ["H", 0.7665, 0.2683, 0.2073], ["H", 0.9366, 0.4922, 0.2487], ["H", 0.2011, 0.4264, 0.2454], ["H", 0.1623, 0.8234, 0.9036], ["H", 0.8484, 0.0151, 0.8212], ["H", 0.4909, 0.7005, 0.8391], ["H", 0.4684, 0.2861, 0.8961]]}, "definitions": "The barrier for holes is the channel's valence edge less the insulator's, and that for electrons is the insulator's conduction edge less the channel's. By our own rule, the glass's valence edge passes over one filled level for every 20 anions, which in oxides usually puts it 0.2 to 0.7 eV under the highest, and with nitrogen can put it further. Its conduction edge passes over up to as many empty levels that are spread over fewer than ten atoms.", "run_times": ["r²SCAN and HSE06 on the channel in our DFT code, 2 runs (3 to 12 atoms): 24 to 45 s each on 16 vCPUs (AMD EPYC, Intel Xeon).", "melt, quench and vibrations of the glass with PET-MAD, 6 runs (102 atoms): 1,442 to 3,278 s each on 4 vCPUs (AMD EPYC, Intel Xeon).", "r²SCAN relaxation of the glass in our DFT code, 6 runs (102 atoms): 139 to 567 s each on 16 vCPUs (AMD EPYC).", "levels of the glass in our DFT code, once with HSE06 and twice with dielectric-dependent PBE0, 6 runs (102 atoms): 255 to 603 s each on 16 vCPUs (AMD EPYC).", "melt and quench of the film with PET-MAD, 16 runs (131 atoms): 1,231 to 3,398 s each on 4 vCPUs (AMD EPYC, Intel Xeon).", "relaxation of the sheet on the film with PET-MAD and D3, 16 runs (167 atoms): 422 to 732 s each on 4 vCPUs (AMD EPYC).", "r²SCAN+rVV10 relaxation of the stack in our DFT code, 16 runs (167 atoms): 86 to 180 s each on 16 vCPUs (AMD EPYC, Intel Xeon)."]}